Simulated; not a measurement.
{"formula": "SrNpTaO6", "space_group": "P-31c", "property": "relaxed structure and formation energy", "method": {"name": "r²SCAN", "program": "dft", "known_error": "On compounds of Pa to Cm in our tests, with or without rVV10, it missed over 50 measured formation enthalpies by 0.07 to 0.08 eV per atom and 147 volumes by 2.2% on average."}, "notes": ["A learned potential took the relaxation's first steps, and DFT finished it. No distortion of lower symmetry was looked for, except any that an order of spins or orbitals brings, so the crystal may be unstable against one.", "The values with spin–orbit coupling rest on a further run, with no atom moved and the spins started along c. All the others leave it out. With Pa to Cm we haven't tested the coupling's effect on the formation energy against measurement, and it can differ much between functionals and between programs.", "The hull is built from a list of measured and predicted phases of these elements, in the same method. Most of those were relaxed by a learned potential and then loosely by DFT, which in a few left the potential's cell as it was.", "In our tests the cohesive energies of 22 transition metals missed by 0.4 eV per atom on average, and a compound carries its elements' errors in proportion.", "In our tests the cohesive energies of Th to Cm missed by up to 1 eV per atom.", "Our list of phases has no other structure of this formula, so none was compared.", "A partly filled 5f shell has several states in r²SCAN, and a calculation can end in one that is up to 0.1 eV per atom above the lowest, with another gap and another ranking of the magnetic orders.", "The moments on neptunium are the spins alone, without the orbital moment, which opposes the spin and is usually as large or larger. The real moments on neptunium, and their order, may be quite different, or they may vanish.", "Neptunium has no stable isotope, so this crystal is radioactive.", "With spin–orbit coupling a gap in r²SCAN is usually too narrow, so it needn't be nearer the real one than the gap without.", "r²SCAN can choose the wrong magnetic order, or give one to a crystal that really has none."], "caution": "Some of these results are doubtful; see the notes after them.", "structure": {"cell": {"a": 5.574, "c": 10.336}, "sites": [["Sr", "2b", 0, 0, 0], ["Np", "2c", "1/3", "2/3", 0.25], ["Ta", "2d", "2/3", "1/3", 0.25], ["O", "12i", 0.0191, 0.3837, 0.6446]], "relaxed_in": "r²SCAN", "before_relaxation": {"source": "a calculated one from the Alexandria database", "space_group": "P-31c", "cell": {"a": 5.605, "c": 10.495}, "sites": [["Sr", "2b", 0, 0, 0], ["Np", "2c", "1/3", "2/3", 0.25], ["Ta", "2d", "2/3", "1/3", 0.25], ["O", "12i", 0.0176, 0.3811, 0.646]]}}, "values": {"formation_energy_eV_per_atom": -3.25, "energy_above_hull_meV_per_atom": 104, "cohesive_energy_eV_per_atom": 6.71, "band_gap_eV": 0.94, "gap_is_direct": false, "least_direct_gap_eV": 0.97, "density_g_per_cm3": 7.18, "volume_Å3_per_atom": 15.45, "magnetic_order": "ferromagnetic", "kind_of_order_is_decided_in_this_method": false, "net_moment_μB_per_formula_unit": 2.0, "formation_energy_with_spin_orbit_eV_per_atom": -3.264, "band_gap_with_spin_orbit_eV": 0.61, "dimensions_of_bonding": 3, "is_polar": false, "nearest_neighbours_Å": {"Ta–O": 2.0, "Np–O": 2.14, "Sr–O": 2.57}, "neighbours": {"Sr": "6 O at 2.57 Å [SrO₆ octahedron]", "Np": "6 O at 2.14 Å [NpO₆ octahedron, angles 75 to 96°]", "Ta": "6 O at 2.00 Å [TaO₆ octahedron, angles 81 to 94°]", "O": "1 Ta at 2.00 Å, 1 Np at 2.14 Å and 1 Sr at 2.57 Å"}, "shortest_distances_of_other_pairs_Å": {"Np–Ta": 3.22}, "lowest_mixture_of_other_formulas": [{"formula": "SrTa2O6", "space_group": "Pnma", "share_of_atoms": 0.5, "formation_energy_eV_per_atom": -3.296, "structure_is_from": "the Materials Project"}, {"formula": "SrNpO4", "space_group": "Pbcm", "share_of_atoms": 0.333, "formation_energy_eV_per_atom": -3.276, "structure_is_by_analogy": true}, {"formula": "NpO2", "space_group": "Fm-3m", "share_of_atoms": 0.167, "formation_energy_eV_per_atom": -3.689, "structure_is_from": "the Materials Project"}], "energy_above_that_mixture_meV_per_atom": 104}, "notes_on_the_results": {"notes": ["Through its 6 O, Sr shares corners with 6 Np and 6 Ta. Through its 6 O, Np shares edges with 3 Ta, and corners with 6 Sr. Through its 6 O, Ta shares edges with 3 Np, and corners with 6 Sr.", "The formation energy is relative to fcc Sr (ferromagnetic in r²SCAN, unlike the real metal; the moments lower that metal by about 8 meV per Sr atom), α-Np, bcc Ta and O₂ molecules.", "The magnetic order is undecided, since the lowest states are too close to rank with confidence.", "The band gap is indirect, from Γ to M. Both edges of the gap belong to the majority spin. The least direct gap within one spin lies at M. r²SCAN puts the filled 5f levels of neptunium too high and the empty ones too low, so the real gap may be much wider than r²SCAN's, as it was by 1.5 to 2 eV in our tests of three dioxides.", "A run with spin–orbit coupling can settle in several states, so it was started both afresh and from the saved density of a run without the coupling. The start from the density gives the values with the coupling, since it ended 107 meV per Np atom below the fresh start, which had a gap of 0.17 eV. These starts can't rule out a still lower state. Each run that read the density was on the DFT code, and its time includes a repeat of the run that saved it."]}, "run_times": {"relaxation_and_ground_state": ["The learned potential PET-OMat, first guess at the structure, which DFT may not use (18 atoms): 8 s on 4 vCPUs (Intel Xeon).", "r²SCAN single point, 6 runs (18 atoms): from 9 s (48 k-points, light settings) to 54 s (96 k-points, spin-polarised, light settings) on 4 vCPUs (Intel Xeon), summing to 3.5 min.", "r²SCAN single point, 13 runs (spin-polarised): from 22 s (18 atoms, 48 k-points) to 3.1 min (36 atoms, 48 k-points, light settings) on 16 vCPUs (Intel Xeon), summing to 11 min.", "r²SCAN relaxation (18 atoms, 75 k-points, spin-polarised, 6 steps): 87 s on 16 vCPUs (AMD EPYC).", "r²SCAN single point with band energies, 3 runs (18 atoms, spin-polarised): from 15 s (48 k-points, bands at 14 k-points) to 52 s (196 k-points, bands at 9 k-points) on 16 vCPUs (Intel Xeon), summing to 1.7 min.", "r²SCAN+SOC single point with band energies, 2 runs (18 atoms, 48 k-points): 1.8 min (bands at 14 k-points) and 9.4 min (with a search for the band edges over many further k-points) on 16 vCPUs (Intel Xeon).", "r²SCAN+SOC single point with band energies, 2 runs (18 atoms, 48 k-points): 3.8 min (bands at 14 k-points) and 16 min (with a search for the band edges over many further k-points) on 4 vCPUs (Intel Xeon).", "Together these used 8.2 vCPU-hours."]}}